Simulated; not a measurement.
{"formula": "YCuO2", "space_group": "P6_3/mmc", "property": "point defect", "of": {"defect": "Cu on Y's site"}, "method": {"name": "HSE06 supercell at one k-point, with the atoms held where r²SCAN left them after a search in PBEsol, and corrected for its size", "program": "VASP 6.6.1, with our DFT code for the band gap and the permittivities, and pydefect 0.10.1 for the correction", "known_error": "This sort of defect wasn't checked systematically, but donors' levels deeper than 0.1 eV were 0.3 eV from measured ones on average, and anion vacancies' 0.5 eV."}, "notes": ["Charges from +2 to −4 were calculated, in a supercell of 72 atoms whose images lie 10.6 Å apart. There, at one mean-value k-point, away from Γ, VASP relaxed 23 defect structures with PBEsol, and then, with r²SCAN, the best at each charge that the defect held. A relaxation stops, often at its first step in the second functional, once it is predicted to gain under 4 meV more in the first or 8 meV in the second, and that gain is counted. One that runs out of steps may have up to 50 meV left. The size correction (after Kumagai and Oba) uses a static permittivity of 7.7 to 11.6 by axis.", "The remaining notes are on the crystal's structure and ground state.", "r²SCAN binds monovalent Cu in oxides too weakly against divalent Cu and the metal, by about 0.1 eV for each Cu atom in our test against measurement. So it makes Cu₂O unstable against CuO and Cu, though the real one is stable.", "r²SCAN puts Cu's and Ag's filled d levels too high, so such a compound's gap is typically 0.8 to 1.5 eV too narrow, and can close."], "caution": "Some of these results are doubtful; see the notes after them.", "values": {"stable_charges": null, "transition_levels": null}, "structure": {"cell": {"a": 3.533, "c": 11.329}, "sites": [["Y", "2a", 0, 0, 0], ["Cu", "2c", "1/3", "2/3", 0.25], ["O", "4f", "1/3", "2/3", 0.0904]], "relaxed_in": "r²SCAN", "starting_structure": "a calculated one from the Materials Project"}, "ground_state": {"method": "r²SCAN", "program": "our DFT code", "energy_above_hull_meV_per_atom": 20, "magnetic_order": "none"}, "notes_on_the_results": {"notes": ["VASP then ran HSE06 on five of the defect's structures and on the perfect cell, with the atoms held. Those are the states that were stable in r²SCAN or might become so, and the hybrid hasn't tested any other charge. The valence-band top is the perfect cell's highest level, moved by r²SCAN's step from its k-point to the true top, and the gap of 3.9 eV is HSE06's by our DFT code.", "Its levels in HSE06 aren't settled, since not every run finished soundly.", "Counting from the valence-band top, the study from r²SCAN's energies, in the same gap, has (+2/0) unsettled at 0.23 eV; (0/−1) at 1.25 eV; (−1/−2) at 2.06 eV; (−2/−4) unsettled at 3.40 eV. Not all of that study's levels are settled.", "These further numbers aren't settled. By HSE06's own states, at 0, −1, −2 and −4, (0/−1) lies 0.27 eV above the valence-band top, (−1/−2) lies 1.78 eV below the conduction-band bottom and (−2/−4) lies 0.43 eV below the conduction-band bottom."]}, "run_times": {"this_property": ["Our DFT code, r²SCAN single point (8 atoms, 98 k-points): 5 s on 4 vCPUs (Intel Xeon 6975P-C).", "Our DFT code, HSE06 single point with band energies (8 atoms, 98 k-points, bands at 2 k-points): 18 s on 16 vCPUs (AMD EPYC).", "Our DFT code, r²SCAN single point with band energies (8 atoms, 192 k-points, bands at 4 k-points): 6 s on 4 vCPUs (AMD EPYC).", "Our DFT code, r²SCAN DFPT Γ-point phonons, permittivity and Born charges with their ground state (8 atoms, 98 k-points, further k-points of its own for the field's response): 65 s on 4 vCPUs (Intel Xeon Platinum 8259CL).", "pydefect, finite-size charge corrections, 32 runs: 2 to 4 s each on 4 vCPUs (AMD EPYC), summing to 94 s.", "Its runs, timed or not, include those on the perfect crystal, and the semilocal search for the defect's structures."]}}